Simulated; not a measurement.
{"layers_of": "PF3", "formula": "PF3", "series": "Only the coverage changes.", "face": "NiAl(100)", "about": "Part of a network of reactions for the thermal atomic layer deposition of NiAl on itself. The slab was cut from the crystal at rev-vdW-DF2's lattice (a = 2.881 Å), and is 8.6 Å thick, with its lowest 57% of atoms held and Al outermost. In rev-vdW-DF2 its surface energy is 26% above that of the lowest face that was tried, (110), at chemical potentials midway between those of the film's equilibria with its two neighbouring solids. In rev-vdW-DF2's tests of this slab with Cl, CO and an adatom, a finer k-mesh than the energies' moved an energy of adsorption by up to 0.02 eV (1.4%), a wider cell (where the site was the same) by 0.007 eV (0.4%), and more held layers by 0.03 eV (1.9%), where the percentages are of those energies' mean size.", "method": "Plane-wave PAW DFT in our DFT code. rev-vdW-DF2 made the structures and vibrations, from starts that learned potentials proposed, and r²SCAN+rVV10, optB88-vdW and RPBE are single points on those structures. optB88-vdW is close kin to rev-vdW-DF2, so their agreement shows little. RPBE has no dispersion, so it binds large fragments too weakly, to the slab and to each other. A star marks what is adsorbed. Energies are electronic, with no zero-point energy unless they say so. PET-MAD ran with D3 dispersion. The slab is Al48Ni36, with its lowest 48 atoms held, in a cell of 1.00 nm² by 25 Å, with a dipole correction. Its k-mesh is 2×2 shifted for structures and 3×3 shifted for energies, which are extrapolated from a Gaussian smearing of 0.2 eV. Each energy had a search for lower electronic states. rev-vdW-DF2's also tested for a magnet, and the other methods have spin only where it found one. Each layer is the lowest that was found with every copy whole and touching the slab, and with no atom of the slab over about 1.8 Å from its site. It has to repeat with the cell, so an order that doesn't fit is missed. Copies may not come within bonding distance, of about 1.25 single bonds, except by metal, Si or B atoms, or as bare P. Nothing here tests a layer against breaking up, or against a compound of the film.", "known_errors": ["Against 9 binding energies of H, O and small molecules on Ru, Rh and Ir, derived from measurements, the mean absolute error was 0.33 eV (29% of the mean size) in rev-vdW-DF2, 0.49 (43%) in r²SCAN+rVV10, 0.33 (29%) in optB88-vdW and 0.29 (25%) in RPBE. In rev-vdW-DF2, all of them were too strong. RPBE's error is mostly that of NH₃ and two alkanes, which it binds too weakly or not at all. In rev-vdW-DF2, 7 differences between them of over 0.2 eV (0.61 on average) were 25% off, and 100% had the right sign. So rev-vdW-DF2 missed our pass mark (0.2 eV and 25%, with differences under 50% off and 85% right in sign). Trends between faces are barely tested. No measured case had a halogen, a precursor or a large ligand, or was on Mo or a compound.", "Against the 7 densest layers seen in vacuum on Ru and Rh, the mean absolute error was 0.10 of a layer (17% of the mean size) in rev-vdW-DF2, 0.14 (23%) in r²SCAN+rVV10, 0.10 (17%) in optB88-vdW and 0.08 (14%) in RPBE. Ours end where one more molecule binds by under 30 kT, partly at assumed temperatures, and Cl's and Br's were 56% and 31% too dense in rev-vdW-DF2, though slow sticking may limit the measured ones. Against 2 measured falls of binding with coverage on Ru, the mean absolute error was 0.18 eV (41% of the mean size) in rev-vdW-DF2, 0.15 (34%) in r²SCAN+rVV10, 0.18 (40%) in optB88-vdW and 0.07 (16%) in RPBE. So rev-vdW-DF2 met our pass mark (20% in the layers, and 0.2 eV and 50% in the falls). No measured case was of a large ligand, or on Mo or a compound.", "For 42 random fragments and faces, a search twice as long from another seed differed by 0.010 eV a copy on average over 216 counts (4% of their mean change with coverage), and 0.24 at worst, where no atom of the slab had moved by over 0.8 Å. Where one had, it was 0.037 eV a copy on average over 69 counts (11% of their mean change with coverage), and 0.23 at worst.", "In 54 random cases with no spin in the narrower cells, VASP's r²SCAN+rVV10 gave the changes in a copy's mean energy with coverage within 0.011 eV of this program's on average (2.4% of their mean size), and 0.05 eV at worst."], "search": "At each count the learned potential PET-MAD began 64 to 96 relaxations, of ordered and random arrangements and of changes to the lowest. Another learned potential also ranked the lowest, with short anneals. DFT relaxed up to 4 of each count, and a lower one may exist.", "reaction": "PF3(g) → PF3*", "how_to_read": "A further copy's energy is the mean for those added since the row before. Structures have z from the clean slab's highest atom. Only the last listed copy vibrates, with everything else still, and it needn't be a typical one.", "clean_face_in_rev-vdW-DF2": {"sides_Å": [[10.39, 0.0], [-3.99, 9.59]], "repeats_of_its_smallest_cell": 12, "work_function_eV": 4.22, "highest_atoms_Å": "Ni 2.40 8.79 -1.36; Ni 4.79 7.19 -1.37; Ni 7.19 5.59 -1.36; Ni -1.60 7.99 -1.37; Ni 0.80 6.39 -1.37; Ni 3.20 4.79 -1.37; Ni 5.59 3.20 -1.37; Ni 7.99 1.60 -1.36; Ni -0.80 4.00 -1.36; Ni 1.60 2.40 -1.36; Ni 3.99 0.80 -1.37; Ni 0.00 0.00 -1.37; Al 2.80 6.79 0.00; Al 5.19 5.19 0.00; Al 7.59 3.59 0.00; Al -1.20 5.99 0.00; Al 1.20 4.40 0.00; Al 3.60 2.80 0.00; Al 5.99 1.20 0.00; Al 4.39 9.19 0.00; Al -0.40 2.00 0.00; Al 2.00 0.40 0.00; Al 0.40 8.39 0.00; Al 6.79 7.59 0.00"}, "layers": [{"copies": 1, "per_nm²": 1.0, "each_further_copy_eV": {"rev-vdW-DF2": -2.34, "r²SCAN+rVV10": -2.56, "optB88-vdW": -2.42, "RPBE": -1.61, "range": "0.95 eV, 43% of their mean size (0.22 eV without RPBE)", "signs": "agree"}, "in_rev-vdW-DF2": {"copies_by_their_bonds": {"F to 1 Al (×2); P to 4 Al": 1}, "bonds_to_the_slab_Å": {"F–Al": "1.80", "P–Al": "2.61 to 2.84"}, "mean_bader_charge_e": -1.85, "work_function_eV": 4.59, "largest_move_of_a_slab_atom_Å": 0.14, "the_last_copy's_wavenumbers_cm-1": "55 115 138 143 160 169 227 243 312 429 463 735", "structure_Å": "F 9.59 3.98 3.40; P 9.59 3.99 1.79; F 7.59 3.60 1.74; F 11.59 4.39 1.74"}}, {"copies": 2, "per_nm²": 2.0, "each_further_copy_eV": {"rev-vdW-DF2": -2.21, "r²SCAN+rVV10": -2.47, "optB88-vdW": -2.3, "RPBE": -1.44, "range": "1.03 eV, 49% of their mean size (0.26 eV without RPBE)", "signs": "agree"}, "mean_of_all_copies_eV": {"rev-vdW-DF2": -2.27, "r²SCAN+rVV10": -2.52, "optB88-vdW": -2.36, "RPBE": -1.53}, "in_rev-vdW-DF2": {"copies_by_their_bonds": {"F to 1 Al (×2); P to 4 Al": 2}, "bonds_to_the_slab_Å": {"F–Al": "1.80 to 1.81", "P–Al": "2.59 to 2.83"}, "to_the_nearest_other_copy_Å": "2.95", "mean_bader_charge_e": -1.83, "work_function_eV": 4.87, "largest_move_of_a_slab_atom_Å": 0.15, "the_last_copy's_wavenumbers_cm-1": "62 116 148 148 168 176 226 256 321 428 465 749", "structure_Å": "F 4.79 7.19 3.36; P 4.79 7.19 1.75; F 6.79 7.55 1.69; F 2.80 6.83 1.69; F 1.60 2.39 3.36; P 1.60 2.40 1.75; F 1.16 4.37 1.69; F 2.03 0.42 1.69"}}, {"copies": 3, "per_nm²": 3.0, "each_further_copy_eV": {"rev-vdW-DF2": -2.09, "r²SCAN+rVV10": -2.35, "optB88-vdW": -2.18, "RPBE": -1.32, "range": "1.03 eV, 52% of their mean size (0.26 eV without RPBE)", "signs": "agree"}, "mean_of_all_copies_eV": {"rev-vdW-DF2": -2.21, "r²SCAN+rVV10": -2.46, "optB88-vdW": -2.3, "RPBE": -1.46}, "in_rev-vdW-DF2": {"copies_by_their_bonds": {"F to 1 Al (×2); P to 4 Al": 3}, "bonds_to_the_slab_Å": {"F–Al": "1.78 to 1.82", "P–Al": "2.59 to 2.86"}, "to_the_nearest_other_copy_Å": "2.86 to 2.94", "mean_bader_charge_e": -1.79, "work_function_eV": 5.16, "largest_move_of_a_slab_atom_Å": 0.19, "the_last_copy's_wavenumbers_cm-1": "57 117 142 145 167 179 228 267 313 436 472 760", "structure_Å": "F -1.59 7.99 3.33; P -1.60 7.99 1.72; F -1.22 5.99 1.67; F -1.97 9.98 1.67; F 3.11 4.71 3.34; P 3.15 4.75 1.74; F 5.22 5.15 1.73; F 1.23 4.37 1.63; F 8.06 1.69 3.34; P 8.03 1.64 1.74; F 5.97 1.25 1.73; F 9.96 2.03 1.63"}}], "denser_layers": "With 4 copies PET-MAD's relaxations left no such layer: two copies came within bonding distance (18 starts); a copy broke up (14 starts). DFT didn't try that count. So the last row is where the search ended, and a real layer may saturate before or after it.", "whether_the_methods_agree_on_further_copies": {"margin_eV": 0.05, "on_each_member's_sign": {"agree": 3, "disagree": 0}, "on_each_pair's_order": {"agree": 3, "disagree": 0}}, "at_equilibrium": {"about": "Which of these counts, or none, has the lowest free energy under 10 Pa of PF3 as an ideal gas. Every copy is given the last one's harmonic vibrations, or the nearest row's where that copy isn't bound as most are, with modes under 50 cm⁻¹ raised to that. The entropy of their arrangement is left out, so it's rough, and it says nothing of how fast the layer forms, or of whether it reacts instead.", "°C": [200, 300, 400], "copies": {"rev-vdW-DF2": ["3 or more", "3 or more", "3 or more"], "r²SCAN+rVV10": ["3 or more", "3 or more", "3 or more"], "optB88-vdW": ["3 or more", "3 or more", "3 or more"], "RPBE": ["3 or more", 1, 0]}, "the_next_lowest_in_rev-vdW-DF2": ["2, at +0.87 eV a cell", "2, at +0.63 eV a cell", "2, at +0.38 eV a cell"]}, "run_times": ["a search for a fragment's layers with the learned potential PET-MAD (100 atoms): 845 s on 16 vCPUs (AMD EPYC).", "anneals by molecular dynamics, and relaxations with a learned potential, and not DFT, 3 runs (88 to 96 atoms): 99 to 105 s each on one shared H100.", "relaxations with a learned potential, and not DFT, 3 runs (88 to 96 atoms): 1 to 2 s each on one shared H100.", "rev-vdW-DF2 relaxation of a slab in our DFT code, 10 runs (84 to 96 atoms): 42 to 322 s each on 16 vCPUs (AMD EPYC, Intel Xeon).", "rev-vdW-DF2 single point on a slab in our DFT code, with a search for lower electronic states, 5 runs (84 to 96 atoms): 25 to 516 s each on 16 vCPUs (AMD EPYC, Intel Xeon).", "r²SCAN+rVV10 single point on a slab in our DFT code, with a search for lower electronic states, 4 runs (84 to 96 atoms): 103 to 437 s each on 16 vCPUs (AMD EPYC, Intel Xeon).", "optB88-vdW single point on a slab in our DFT code, with a search for lower electronic states, 4 runs (84 to 96 atoms): 37 to 139 s each on 16 vCPUs (AMD EPYC, Intel Xeon).", "RPBE single point on a slab in our DFT code, with a search for lower electronic states, 4 runs (84 to 96 atoms): 55 to 67 s each on 16 vCPUs (Intel Xeon).", "rev-vdW-DF2 force constants of an adsorbate by finite differences in our DFT code, 3 runs (88 to 96 atoms): 345 to 887 s each on 16 vCPUs (Intel Xeon)."]}